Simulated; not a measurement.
{"material": "amorphous SiO₂/largely crystalline HfO₂ with an oxide layer of 75% Nb and 25% Li", "family": "dipole layers between amorphous silica and largely crystalline hafnia", "design": {"dopant": "Li", "codopant": "Nb", "share": 75}, "added_cations_1e14_per_cm2": {"Li": 1.81, "Nb": 5.44}, "method": "Learned potentials made this structure. NEP89 quenched the two films, and PET-MAD relaxed them, and then, with every mass set to 25 u, melted the middle of the stack at 5000 K, held it at 3200 K for 4.5 ps, cooled it to 1400 K in 9 ps and then to 100 K, and relaxed it. r²SCAN at 500 eV (PAW, Γ point, dipole correction) then relaxed it for up to 12 steps, towards 0.12 eV/Å. Atoms tagged 0 stayed where the potentials put them, and those tagged 2 moved as one body. The undoped stacks' and crystalline oxides' values were calculated beforehand in the DFT code, with the same PAW files. A threshold shift is the vacuum step of a blank, which is the same stack with a layer of HfO₂, less this stack's.", "check_against_measurements": "This method missed its check: for six elements, differences between mean shifts were 0.32 V off, where 0.25 was allowed and predicting no change gives 0.44. That supports a large change's direction, and not its size. The other quantities are unchecked. No measured shift was compared for Li. No measured shift was compared for Nb.", "limits": "There is no silicon channel, gate metal or fixed charge, and the layer was put at the interface by hand. The potentials have no explicit long-range electrostatics. PET-MAD's energies favour large dipoles more than r²SCAN's do, so it probably exaggerates differences between layers. The slab's free faces can set its gap. The melt's height is fixed by an assumed volume for each oxide, which the added thickness mostly repeats.", "note": "This is one small glass. Its step scatters from glass to glass by 0.6 to 1.2 V, depending on the layer, so only the mean of many is a prediction. A state's shares are as the DFT code divides it among the atoms, and another division would give other shares.", "zero_of_the_shifts": "The blank only adds HfO₂ to HfO₂, which should shift nothing, yet its vacuum step lies 0.26 ± 0.05 V from that of the stack with no layer, for an unknown cause. So the zero of these shifts is unsure by about that much, and those from the blank were mostly more negative than the measured ones.", "threshold_shift_of_all_cells_V": {"mean": -0.38, "standard_error": 0.066, "cells": 128, "mean_from_the_stack_with_no_layer": -0.116}, "r2SCAN": {"vacuum_step_hafnia_less_silica_eV": -0.624, "slab_gap_eV": 3.515, "highest_filled_state_shares": {"O": 0.94, "Si": 0.0, "Hf": 0.05, "Nb": 0.0, "Li": 0.0}, "lowest_empty_state_shares": {"O": 0.33, "Si": 0.0, "Hf": 0.06, "Nb": 0.61, "Li": 0.0}, "threshold_shift_V": -0.92, "largest_force_left_eV_per_angstrom": 0.073, "dopants": {"Li": {"effective_coordination_number": 2.94, "oxygen_bond_angstrom": 1.935, "share_of_its_oxygens_on_Si": 0.33, "share_of_its_oxygens_on_Hf": 0.33}, "Nb": {"effective_coordination_number": 4.17, "oxygen_bond_angstrom": 1.892, "share_of_its_oxygens_on_Si": 0.2, "share_of_its_oxygens_on_Hf": 0.6}}, "Si_O_Si_bridges": 45, "oxygens_on_one_Si": 6, "O_O_bonds": 0}, "structure_from_the_learned_potentials": {"cell_angstrom": [10.5, 10.5, 29.0], "elements": "O Si Si Si O O O Si O O O O O O O Si O O Si Si O O Si O O Si O O Si O Si O Si O Si O O O Si O O O O O Si Si O O O Si O O O O Si O O Si O O O O O Si O Si O Si Si Si O O O O O Hf O Hf O O Hf Hf Hf Hf Hf O O O Hf O O O O Hf O Hf O O O O O O O O O O O O O Hf O Hf Hf O Hf Hf O O O O Hf Hf O O O Hf O O Hf O Hf Hf Hf O O O Hf O O O O Hf O O O Nb Li O O Nb O O O Nb O Li O Nb Nb O O Nb O O O O O O", "tags": "111010100110101011000100100011101000011111101111011010101000010100111010111121111111212121222221221212221222122122211111211122211122221122122121111111111111111111111111", "positions_angstrom": [[6.007, 2.182, 13.687], [6.825, 9.675, 10.258], [2.506, 8.64, 10.964], [6.634, 8.382, 7.382], [7.074, 6.059, 19.147], [3.826, 2.789, 8.697], [8.395, 9.967, 10.494], [9.465, 2.589, 8.149], [0.504, 2.255, 7.686], [0.167, 7.139, 13.604], [1.556, 7.864, 9.923], [0.215, 10.23, 7.643], [6.336, 8.545, 11.299], [9.564, 5.928, 5.962], [5.778, 0.419, 10.315], [0.152, 10.073, 6.008], [0.396, 5.459, 10.172], [7.02, 3.188, 11.216], [8.408, 1.641, 5.713], [4.251, 2.934, 7.157], [5.741, 6.997, 7.384], [3.271, 9.892, 10.216], [5.97, 5.375, 7.304], [7.142, 5.053, 6.241], [6.644, 5.715, 11.452], [5.689, 0.572, 5.975], [8.088, 7.968, 6.838], [10.138, 7.206, 8.273], [0.069, 1.896, 10.735], [1.641, 9.21, 12.206], [6.315, 4.486, 10.442], [8.391, 1.663, 7.347], [3.685, 3.149, 10.238], [6.766, 9.087, 8.824], [2.854, 0.858, 6.02], [1.548, 0.157, 5.348], [4.211, 0.313, 5.305], [1.236, 1.157, 9.86], [0.163, 7.018, 9.807], [7.643, 0.824, 12.44], [4.752, 4.239, 10.684], [9.215, 9.169, 12.943], [2.305, 3.882, 10.388], [4.683, 4.481, 6.858], [9.464, 7.57, 12.643], [5.024, 8.388, 12.241], [6.47, 5.074, 14.198], [9.35, 2.242, 9.725], [3.076, 2.492, 6.095], [7.264, 2.404, 12.668], [1.614, 5.24, 12.631], [6.43, 4.784, 8.74], [9.681, 7.492, 11.027], [9.149, 4.119, 7.753], [6.697, 6.18, 13.031], [2.651, 0.53, 7.631], [3.721, 7.703, 11.532], [9.586, 7.378, 6.739], [9.504, 0.503, 5.314], [8.792, 3.213, 5.314], [6.974, 1.133, 5.124], [3.83, 1.841, 11.248], [6.045, 9.573, 6.469], [4.335, 0.304, 11.038], [5.433, 1.809, 7.011], [8.686, 4.574, 6.259], [10.254, 0.717, 11.821], [8.846, 10.405, 11.975], [1.159, 4.549, 11.286], [1.196, 0.878, 8.264], [5.875, 10.035, 14.777], [10.424, 8.464, 5.842], [6.543, 3.259, 18.071], [1.098, 6.584, 16.228], [7.809, 0.491, 16.383], [5.151, 6.917, 18.529], [10.13, 1.426, 22.061], [1.164, 1.759, 18.236], [4.756, 7.947, 20.228], [0.001, 4.352, 14.892], [9.618, 2.594, 15.078], [10.244, 4.371, 19.778], [10.22, 9.474, 19.728], [8.354, 7.366, 17.979], [6.63, 5.205, 23.449], [6.449, 8.082, 17.667], [4.881, 9.157, 23.814], [9.739, 0.842, 19.241], [4.881, 7.789, 22.343], [1.835, 2.534, 16.312], [3.126, 3.955, 21.863], [6.63, 6.673, 22.055], [10.133, 3.954, 21.866], [10.129, 5.204, 23.452], [3.128, 1.426, 22.058], [8.447, 1.99, 18.106], [4.877, 3.908, 23.814], [1.382, 9.154, 23.815], [8.517, 8.29, 16.073], [10.129, 6.674, 22.059], [4.391, 0.14, 19.725], [1.382, 3.907, 23.826], [1.379, 1.096, 23.876], [8.38, 1.1, 23.875], [3.187, 7.745, 18.193], [8.376, 6.352, 23.873], [6.637, 3.952, 21.866], [4.881, 1.098, 23.868], [4.958, 2.805, 20.245], [4.88, 2.539, 22.342], [6.637, 9.202, 21.86], [9.75, 9.773, 16.101], [1.379, 7.788, 22.341], [1.379, 6.35, 23.873], [8.38, 7.791, 22.341], [1.384, 6.68, 18.251], [4.694, 5.262, 19.728], [1.528, 5.401, 19.954], [5.132, 5.427, 16.925], [1.316, 8.085, 20.131], [10.13, 10.451, 23.446], [3.116, 9.108, 19.738], [7.0, 0.907, 19.064], [1.312, 2.809, 20.103], [3.132, 6.674, 22.059], [6.632, 10.454, 23.445], [10.132, 9.203, 21.859], [1.701, 10.465, 18.985], [6.535, 4.296, 19.804], [8.654, 8.257, 19.89], [1.379, 2.541, 22.35], [8.382, 2.543, 22.348], [3.129, 10.45, 23.445], [8.385, 3.908, 23.825], [8.391, 3.287, 20.047], [10.282, 8.688, 17.836], [3.129, 5.203, 23.45], [6.633, 1.425, 22.056], [2.359, 1.153, 13.705], [4.882, 6.351, 23.876], [8.383, 9.157, 23.816], [3.096, 4.064, 19.725], [3.129, 9.202, 21.858], [7.933, 2.966, 16.083], [0.309, 3.191, 11.638], [1.117, 5.737, 14.561], [6.676, 8.637, 15.862], [1.064, 9.436, 15.185], [4.909, 3.012, 15.808], [6.203, 1.077, 15.508], [10.123, 1.24, 16.829], [5.071, 0.774, 17.014], [8.545, 2.984, 13.452], [5.261, 1.404, 18.796], [3.311, 2.551, 18.317], [4.044, 2.115, 13.391], [9.929, 6.036, 18.641], [6.575, 4.572, 16.088], [1.111, 10.419, 13.618], [4.544, 9.969, 12.449], [2.6, 4.972, 17.825], [3.255, 3.72, 16.439], [5.564, 7.345, 13.357], [10.167, 3.288, 18.128], [9.963, 0.723, 14.364], [8.177, 6.782, 13.17], [7.84, 5.693, 16.649], [2.815, 4.863, 15.009]]}, "structure_after_r2SCAN": {"cell_angstrom": [10.5, 10.5, 29.0], "elements": "O Si Si Si O O O Si O O O O O O O Si O O Si Si O O Si O O Si O O Si O Si O Si O Si O O O Si O O O O O Si Si O O O Si O O O O Si O O Si O O O O O Si O Si O Si Si Si O O O O O Hf O Hf O O Hf Hf Hf Hf Hf O O O Hf O O O O Hf O Hf O O O O O O O O O O O O O Hf O Hf Hf O Hf Hf O O O O Hf Hf O O O Hf O O Hf O Hf Hf Hf O O O Hf O O O O Hf O O O Nb Li O O Nb O O O Nb O Li O Nb Nb O O Nb O O O O O O", "tags": "111010100110101011000100100011101000011111101111011010101000010100111010111121111111212121222221221212221222122122211111211122211122221122122121111111111111111111111111", "positions_angstrom": [[5.816, 2.556, 13.615], [6.688, 9.871, 10.163], [2.385, 8.821, 11.003], [6.634, 8.382, 7.382], [6.814, 6.761, 19.025], [3.826, 2.789, 8.697], [8.206, 10.319, 10.442], [9.465, 2.589, 8.149], [0.504, 2.255, 7.686], [0.12, 7.475, 13.299], [1.457, 7.946, 10.018], [0.215, 10.23, 7.643], [6.213, 8.786, 11.253], [9.564, 5.928, 5.962], [5.601, 0.578, 10.123], [0.152, 10.073, 6.008], [0.164, 5.597, 10.292], [6.88, 3.366, 11.146], [8.408, 1.641, 5.713], [4.251, 2.934, 7.157], [5.741, 6.997, 7.384], [3.164, 10.008, 10.164], [5.97, 5.375, 7.304], [7.142, 5.053, 6.241], [6.473, 5.931, 11.398], [5.689, 0.572, 5.975], [8.088, 7.968, 6.838], [10.138, 7.206, 8.273], [0.06, 2.003, 10.718], [1.546, 9.52, 12.186], [6.195, 4.66, 10.417], [8.391, 1.663, 7.347], [3.569, 3.332, 10.167], [6.766, 9.087, 8.824], [2.854, 0.858, 6.02], [1.548, 0.157, 5.348], [4.211, 0.313, 5.305], [1.187, 1.191, 9.858], [0.047, 7.143, 9.838], [7.478, 1.104, 12.479], [4.614, 4.445, 10.603], [8.958, 9.409, 12.873], [2.181, 4.093, 10.198], [4.683, 4.481, 6.858], [9.295, 7.85, 12.496], [4.927, 8.656, 12.229], [6.314, 5.36, 14.121], [9.338, 2.363, 9.734], [3.076, 2.492, 6.095], [7.102, 2.691, 12.635], [1.599, 5.403, 12.564], [6.43, 4.784, 8.74], [9.463, 7.782, 10.874], [9.149, 4.119, 7.753], [6.586, 6.44, 12.962], [2.651, 0.53, 7.631], [3.603, 7.922, 11.624], [9.586, 7.378, 6.739], [9.504, 0.503, 5.314], [8.792, 3.213, 5.314], [6.974, 1.133, 5.124], [3.688, 2.029, 11.188], [6.045, 9.573, 6.469], [4.199, 0.495, 10.936], [5.433, 1.809, 7.011], [8.686, 4.574, 6.259], [10.116, 0.876, 11.799], [8.642, 10.681, 11.944], [1.101, 4.687, 11.255], [1.196, 0.878, 8.264], [5.602, 10.54, 14.772], [10.424, 8.464, 5.842], [6.352, 3.927, 17.934], [0.862, 7.071, 16.032], [7.588, 1.059, 16.362], [4.845, 7.601, 18.364], [9.87, 2.239, 21.916], [0.933, 2.439, 18.094], [4.506, 8.689, 20.041], [-0.16, 4.803, 14.722], [9.458, 3.059, 14.973], [9.992, 5.052, 19.614], [9.984, 10.147, 19.591], [8.083, 7.998, 17.867], [6.37, 6.018, 23.304], [6.172, 8.692, 17.467], [4.622, 9.97, 23.669], [9.52, 1.519, 19.12], [4.622, 8.602, 22.198], [1.646, 3.162, 16.195], [2.866, 4.768, 21.718], [6.37, 7.486, 21.91], [9.874, 4.768, 21.721], [9.87, 6.017, 23.307], [2.868, 2.239, 21.913], [8.212, 2.618, 17.99], [4.617, 4.721, 23.669], [1.123, 9.967, 23.67], [8.297, 8.882, 15.956], [9.869, 7.487, 21.914], [4.084, 0.896, 19.703], [1.122, 4.72, 23.681], [1.119, 1.91, 23.731], [8.12, 1.913, 23.73], [2.901, 8.435, 18.03], [8.117, 7.165, 23.728], [6.377, 4.766, 21.721], [4.621, 1.911, 23.723], [4.723, 3.553, 20.107], [4.621, 3.352, 22.197], [6.378, 10.015, 21.715], [9.562, 10.325, 16.012], [1.12, 8.602, 22.196], [1.119, 7.163, 23.728], [8.121, 8.604, 22.196], [1.117, 7.354, 18.04], [4.448, 5.983, 19.593], [1.267, 6.13, 19.759], [4.898, 5.986, 16.805], [1.081, 8.824, 20.031], [9.87, 11.264, 23.301], [2.857, 9.815, 19.587], [6.747, 1.62, 19.008], [1.07, 3.545, 19.949], [2.872, 7.488, 21.914], [6.373, 11.267, 23.3], [9.872, 10.016, 21.714], [1.464, 11.15, 18.793], [6.291, 5.002, 19.665], [8.394, 8.976, 19.725], [1.12, 3.354, 22.205], [8.122, 3.356, 22.203], [2.869, 11.263, 23.3], [8.125, 4.722, 23.68], [8.146, 3.999, 19.935], [10.123, 9.262, 17.723], [2.869, 6.016, 23.305], [6.374, 2.238, 21.91], [2.225, 1.457, 13.674], [4.622, 7.164, 23.731], [8.124, 9.97, 23.671], [2.842, 4.805, 19.578], [2.87, 10.015, 21.713], [7.791, 3.518, 15.974], [0.381, 3.261, 11.645], [0.99, 6.162, 14.408], [6.449, 9.085, 15.656], [0.845, 9.81, 15.13], [4.735, 3.535, 15.738], [5.966, 1.576, 15.488], [9.931, 1.821, 16.703], [4.818, 1.335, 16.992], [8.385, 3.344, 13.334], [4.998, 2.079, 18.729], [3.12, 3.239, 18.211], [3.891, 2.34, 13.254], [9.664, 6.69, 18.467], [6.383, 5.093, 16.056], [0.954, 10.757, 13.556], [4.46, 10.24, 12.376], [2.387, 5.632, 17.67], [3.108, 4.318, 16.346], [5.538, 7.671, 13.353], [9.908, 3.935, 17.979], [9.802, 1.138, 14.276], [8.1, 6.96, 13.064], [7.604, 6.295, 16.532], [2.717, 5.45, 14.902]]}, "run_times": ["melt and quench of 2 cells with the learned potential PET-MAD, 64 runs (168 atoms): 2,368 to 6,025 s each on 4 vCPUs (AMD EPYC, Intel Xeon).", "r²SCAN relaxation, 128 runs (168 atoms): 86 to 1,017 s each on 16 vCPUs (AMD EPYC, Intel Xeon).", "HSE06 single point, 4 runs (168 atoms): 381 to 480 s each on 16 vCPUs (AMD EPYC)."]}